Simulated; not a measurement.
{"formula": "Sc3VPt12", "space_group": "P4/mmm", "property": "relaxed structure and formation energy", "method": {"name": "r²SCAN", "program": "our DFT code", "known_error": "On magnetic metals in our tests, it missed measured formation enthalpies by 0.08 eV per atom and volumes by 2% on average. Its competing phases and elements may have used any of our builds. Put on one zero, their energies agreed within 0.13 meV per atom in nine of ten, but about one magnetic run in fifty ended in another state."}, "notes": ["A learned potential took the relaxation's first steps, and DFT finished it. No distortion of lower symmetry was looked for, except any that an order of spins or orbitals brings, so the crystal may be unstable against one.", "The values with spin–orbit coupling rest on a further run, with no atom moved and the spins started along c. All the others leave it out. In our tests on six compounds, our DFT code and VASP differed by 0.01 eV per atom on average in the coupling's effect on the formation energy.", "The hull is built from a list of measured and predicted phases of these elements, in the same method. Most of those were relaxed by a learned potential and then loosely by DFT, which in a few left the potential's cell as it was.", "In our tests the cohesive energies of 22 transition metals missed by 0.4 eV per atom on average, and a compound carries its elements' errors in proportion.", "The states at the Fermi level are averaged over about 0.1 eV.", "A label such as Sc1 counts that element's sites, in the structure's order.", "The formation energy is relative to hcp Sc (ferromagnetic in r²SCAN, unlike the real metal; the moments lower that metal by about 40 meV per Sc atom), bcc V and fcc Pt.", "Our list of phases has no other structure of this formula, so none was compared.", "r²SCAN can give a metal moments that are too large, or that the real one lacks, and can choose the wrong order."], "caution": "Some of these results are doubtful; see the notes after them.", "values": {"formation_energy_eV_per_atom": -0.971, "energy_above_hull_meV_per_atom": 0, "cohesive_energy_eV_per_atom": 6.28, "band_gap_eV": 0.0, "states_at_fermi_level_per_eV_per_atom": 0.67, "unenhanced_sommerfeld_coefficient_mJ_per_K2_per_mol_of_atoms": 1.57, "density_g_per_cm3": 16.92, "volume_Å3_per_atom": 15.5, "magnetic_order": "antiferromagnetic", "kind_of_order_is_decided_in_this_method": false, "net_moment_μB_per_formula_unit": 0.0, "formation_energy_with_spin_orbit_eV_per_atom": -0.946, "band_gap_with_spin_orbit_eV": 0.0, "states_at_fermi_level_with_spin_orbit_per_eV_per_atom": 0.66, "dimensions_of_bonding": 3, "is_polar": false, "nearest_neighbours_Å": {"Pt–Pt": 2.74, "V–Pt": 2.74, "Sc–Pt": 2.79}, "neighbours": {"Sc1 and Sc2": "12 Pt at 2.79 to 2.86 Å [cuboctahedron]", "V": "12 Pt (8 at 2.74 and 4 at 2.79 Å) [cuboctahedron]", "Pt1, Pt3 and Pt4": "4 Sc at 2.79 to 2.82 Å and 8 Pt at 2.79 to 2.82 Å [cuboctahedron]", "Pt2": "8 Pt at 2.74 Å and 4 V at 2.79 Å [cuboctahedron]", "Pt5": "2 V at 2.74 Å, 8 Pt (2 at 2.74, 4 at 2.79 and 2 at 2.82 Å) and 2 Sc at 2.86 Å [cuboctahedron]"}, "shortest_distances_of_other_pairs_Å": {"Sc–Sc": 3.95, "V–V": 3.95, "Sc–V": 3.96}, "lowest_mixture_of_other_formulas": [{"formula": "Sc2VPt9", "space_group": "P4/mmm", "share_of_atoms": 0.75, "formation_energy_eV_per_atom": -0.922, "structure_is_from": "Alexandria"}, {"formula": "ScPt3", "space_group": "Pm-3m", "share_of_atoms": 0.25, "formation_energy_eV_per_atom": -1.119, "structure_is_from": "the Materials Project"}], "energy_above_that_mixture_meV_per_atom": 0}, "structure": {"cell": {"a": 3.952, "c": 15.874}, "sites": [["Sc", "1a", 0, 0, 0], ["Sc", "2g", 0, 0, 0.2507], ["V", "1b", 0, 0, 0.5], ["Pt", "1c", 0.5, 0.5, 0], ["Pt", "1d", 0.5, 0.5, 0.5], ["Pt", "2h", 0.5, 0.5, 0.2535], ["Pt", "4i", 0, 0.5, 0.1265], ["Pt", "4i", 0, 0.5, 0.3805]], "relaxed_in": "r²SCAN", "before_relaxation": {"source": "a calculated one from the Alexandria database", "space_group": "P4/mmm", "cell": {"a": 3.979, "c": 15.979}, "sites": [["Sc", "1a", 0, 0, 0], ["Sc", "2g", 0, 0, 0.25], ["V", "1b", 0, 0, 0.5], ["Pt", "1c", 0.5, 0.5, 0], ["Pt", "1d", 0.5, 0.5, 0.5], ["Pt", "2h", 0.5, 0.5, 0.254], ["Pt", "4i", 0, 0.5, 0.1265], ["Pt", "4i", 0, 0.5, 0.3816]]}}, "notes_on_the_results": {"notes": ["The relaxed crystal is itself among the listed phases, one from Alexandria.", "The magnetic order is undecided, since the lowest states are too close to rank with confidence."]}, "run_times": {"relaxation_and_ground_state": ["The learned potential PET-OMat, first guess at the structure, which DFT may not use (16 atoms): 11 s on 4 vCPUs (AMD EPYC).", "Our DFT code, r²SCAN single point, 2 runs (16 atoms): 14 s (32 k-points, spin-polarised) and 17 s (243 k-points, light settings) on 4 vCPUs (AMD EPYC).", "Our DFT code, r²SCAN single point, 13 runs (spin-polarised): from 10 s (16 atoms, 243 k-points, light settings) to 2.5 min (32 atoms, 576 k-points) on 16 vCPUs, summing to 11 min.", "Our DFT code, r²SCAN relaxation (16 atoms, 196 k-points, spin-polarised, 4 steps): 21 s on 16 vCPUs (Intel Xeon).", "Our DFT code, r²SCAN single point with band energies (32 atoms, 576 k-points, bands at 77 k-points, spin-polarised): 3.5 min on 16 vCPUs (AMD EPYC).", "Our DFT code, r²SCAN single point with density of states (32 atoms, 64 k-points, 512-point k-mesh for the density of states, spin-polarised): 80 s on 16 vCPUs (AMD EPYC).", "Our DFT code, r²SCAN+SOC single point with density of states (32 atoms, 64 k-points, 512-point k-mesh for the density of states): 4.7 min on 16 vCPUs (AMD EPYC).", "Together these used 5.7 vCPU-hours."]}}